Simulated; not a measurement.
{"formula": "SrAg2F4", "space_group": "C2/m", "property": "spin–orbit splittings at the band edges", "method": {"name": "r²SCAN with spin–orbit coupling", "program": "dft", "known_error": "In our tests on 11 semiconductors with no atom heavier than tellurium, r²SCAN's split-off energies were typically 5% under the measured ones (in Carrier and Wei, arXiv:cond-mat/0403409), while its gaps are usually too narrow, and its spin splittings have had only one test against measurement (Sakano et al., arXiv:1205.3005)."}, "notes": ["The bands, and so the gap, were made self-consistent with spin–orbit coupling, with no atom moved.", "The crystal has an inversion, which with time reversal keeps every level twofold, so no band's spins are split.", "Coordinates of k are in the reciprocal axes of the conventional cell.", "The remaining notes are on the crystal's structure and ground state.", "r²SCAN puts Cu's and Ag's filled d levels too high, so such a compound's gap is typically 1 to 2 eV too narrow, and can close."], "caution": "The crystal's structure or ground state is in some doubt; see the notes after the results.", "values": {"r²SCAN_gap_without_the_coupling_eV": 1.71, "r²SCAN_gap_with_the_coupling_eV": 1.67, "valence_top_at": "near k = (0, 0.5, 0)", "conduction_bottom_at": "Γ", "valence_spin_splitting_meV": 0, "valence_spin_splitting_coefficient_α_eV_Å": 0, "conduction_spin_splitting_meV": 0, "conduction_spin_splitting_coefficient_α_eV_Å": 0}, "structure": {"cell": {"a": 10.454, "b": 3.83, "c": 6.611, "beta": 107.09}, "sites": [["Ag", "4i", 0.362, 0, 0.4155], ["Sr", "2a", 0, 0, 0], ["F", "4i", 0.1254, 0, 0.3717], ["F", "4i", 0.3874, 0, 0.0918]], "relaxed_in": "r²SCAN", "starting_structure": "a calculated one from the Alexandria database"}, "ground_state": {"method": "r²SCAN", "program": "dft", "energy_above_hull_meV_per_atom": 126, "magnetic_order": "none"}, "notes_on_the_results": {"notes": ["Without the coupling, neither edge is a threefold level that lies clear of the other bands, so no split-off energy is given.", "The remaining notes are on the crystal's structure and ground state.", "Started from a learned potential's guess instead, DFT relaxes the crystal into another form, with space group P-3m1 and 15.88 Å³ per atom, which is 49 meV per atom lower, and which the energy above the hull doesn't count."]}, "run_times": {"this_property": ["r²SCAN+SOC single point with band energies (7 atoms, 72 k-points, with a search for the band edges over many further k-points): 8 s on 16 vCPUs (AMD EPYC)."]}}